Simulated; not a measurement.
{"formula": "Sr4Pd3Au", "space_group": "Pmm2", "property": "electric field gradients and quadrupole couplings", "method": {"name": "r²SCAN", "program": "our DFT code", "known_error": "These runs use's own PAW data, which differ from the ground state's."}, "notes": ["The gradients are for atoms at rest. Vzz is the tensor's principal value of largest size. A coupling is the size of eQVzz/h, for the isotope's tabulated quadrupole moment Q (Stone, IAEA, INDC(NDS)-0833, 2021). A site's number counts its element's sites in the structure's order.", "Spin–orbit coupling is left out, which can move the gradients at and beside Au. In our tests it moved some heavy elements' by next to nothing, and Bi's in Bi₂Se₃ by over half."], "structure": {"cell": {"a": 4.253, "b": 4.568, "c": 11.429}, "sites": [["Sr", "1a", 0, 0, 0], ["Sr", "1b", 0, 0.5, 0.2864], ["Sr", "1c", 0.5, 0, 0.5056], ["Sr", "1d", 0.5, 0.5, 0.7748], ["Pd", "1a", 0, 0, 0.7143], ["Pd", "1b", 0, 0.5, 0.5692], ["Pd", "1c", 0.5, 0, 0.2139], ["Au", "1d", 0.5, 0.5, 0.0681]], "relaxed_in": "r²SCAN", "starting_structure": "a calculated one from the Alexandria database"}, "values": {"sites": {"Sr1": {"Vzz_1e21_V_per_m2": 1.32, "asymmetry": 0.41, "isotope": "87Sr", "quadrupole_coupling_size_MHz": 9.73, "highest_NQR_line_MHz": 1.6}, "Sr2": {"Vzz_1e21_V_per_m2": -0.98, "asymmetry": 0.22, "isotope": "87Sr", "quadrupole_coupling_size_MHz": 7.21, "highest_NQR_line_MHz": 1.2}, "Sr3": {"Vzz_1e21_V_per_m2": -2.32, "asymmetry": 0.38, "isotope": "87Sr", "quadrupole_coupling_size_MHz": 17.1, "highest_NQR_line_MHz": 2.82}, "Sr4": {"Vzz_1e21_V_per_m2": -2.41, "asymmetry": 0.23, "isotope": "87Sr", "quadrupole_coupling_size_MHz": 17.8, "highest_NQR_line_MHz": 2.96}, "Pd1": {"Vzz_1e21_V_per_m2": 6.39, "asymmetry": 0.42, "isotope": "105Pd", "quadrupole_coupling_size_MHz": 102, "highest_NQR_line_MHz": 29.6}, "Pd2": {"Vzz_1e21_V_per_m2": 6.35, "asymmetry": 0.52, "isotope": "105Pd", "quadrupole_coupling_size_MHz": 101, "highest_NQR_line_MHz": 29.0}, "Pd3": {"Vzz_1e21_V_per_m2": 4.59, "asymmetry": 0.58, "isotope": "105Pd", "quadrupole_coupling_size_MHz": 73.2, "highest_NQR_line_MHz": 20.8}, "Au": {"Vzz_1e21_V_per_m2": 21.2, "asymmetry": 0.26, "Vzz_axis": "along a", "isotope": "197Au", "quadrupole_coupling_size_MHz": 281, "highest_NQR_line_MHz": 142}}}, "ground_state": {"method": "r²SCAN", "program": "our DFT code", "energy_above_hull_meV_per_atom": 0, "magnetic_order": "none"}, "notes_on_the_results": {"notes": ["By Löwdin's projections in our DFT code, Au's d orbitals hold 9.70 electrons, and dxy + dx²−y² − (dxz + dyz)/2 − dz² is −0.01, with z along the axis of Vzz. These counts move charge from anions to cations, so they compare only between sites with like neighbours, and to about 0.03 electron. A positive imbalance makes Vzz more positive, but uneven p orbitals, which aren't counted, often outweigh it.", "The gradient at Pd1, Pd2 and Pd3 is what is left of large parts that cancel. In our repeats of gradients over 0.3 × 10²¹ V/m² that passed our other checks, our DFT code's and VASP's sizes differed by over a quarter at 3 of 36 sites of Pd.", "The gradient at Au is less sure than the known error says. Those of linear gold(I) were 11 to 38% too small, and those of square-planar gold(III) up to 1.9 mm/s off, most of all where the measured one is near zero.", "At Sr1, Sr2, Sr3, Sr4, Pd1, Pd2 and Pd3, a coarser mesh of k-points may change the gradient by up to a quarter, or by 0.04 × 10²¹ V/m² where it is small."]}, "run_times": {"this_property": ["Our DFT code, r²SCAN single point with electric field gradients (8 atoms, 1,800 k-points): 3.1 min on 4 vCPUs (Intel Xeon).", "Our DFT code, r²SCAN single point with electric field gradients on a coarser k-mesh as a check (8 atoms, 800 k-points): 81 s on 4 vCPUs (Intel Xeon).", "Our DFT code, r²SCAN single point (8 atoms, 384 k-points): 53 s on 4 vCPUs (AMD EPYC).", "Together these used 21 vCPU-minutes."]}}